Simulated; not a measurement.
{"formula": "Mg2GeSe4", "space_group": "Pnma", "property": "point defect", "of": {"defect": "N on Se's site", "site": ["Se", "4c", 0.0709, 0.25, 0.748]}, "method": {"name": "HSE06 supercell at one k-point, with the atoms held where r²SCAN left them after a search in PBEsol, and corrected for its size", "program": "VASP 6.6.1, with our DFT code for the band gap and the permittivities, and pydefect 0.10.1 for the correction", "known_error": "Only two deep acceptors' levels were checked, which were 0.06 and 0.13 eV deeper than measured; it binds localised holes less deeply than our study in r²SCAN, by up to 2 eV in the widest gaps."}, "notes": ["Only the nearest neighbours are listed, so longer bonds may be left out.", "The remaining notes are on the crystal's structure and ground state.", "The gap in r²SCAN is typically 20 to 30% too narrow, by our tests."], "caution": "Some of these results are doubtful; see the notes after them.", "values": {"host_band_gap_eV": 2.43, "stable_charges": [0, -1], "further_charges_may_be_stable": true, "transition_levels": [{"charges": "0/-1", "above_valence_band_eV": 0.37, "below_conduction_band_eV": 2.06}]}, "structure": {"cell": {"a": 13.503, "b": 7.856, "c": 6.341}, "sites": [["Mg", "4a", 0, 0, 0], ["Mg", "4c", 0.2312, 0.25, 0.4968], ["Ge", "4c", 0.4116, 0.25, 0.9108], ["Se", "4c", 0.0709, 0.25, 0.748], ["Se", "4c", 0.4073, 0.25, 0.2787], ["Se", "8d", 0.168, 0.5157, 0.2458]], "relaxed_in": "r²SCAN", "starting_structure": "a calculated one from the Materials Project"}, "ground_state": {"method": "r²SCAN", "program": "our DFT code", "energy_above_hull_meV_per_atom": 0, "magnetic_order": "none"}, "notes_on_the_results": {"notes": ["Charges from +1 to −1 were calculated, in a supercell of 56 atoms whose images lie 10.1 Å apart. There, at one mean-value k-point, away from Γ, VASP relaxed ten defect structures with PBEsol, and then, with r²SCAN, the best at each charge that the defect held. A relaxation stops, often at its first step in the second functional, once it is predicted to gain under 4 meV more in the first or 8 meV in the second, and that gain is counted. One that runs out of steps may have up to 50 meV left. The size correction (after Kumagai and Oba) uses a static permittivity of 9.8 to 11.5 by axis. Of three sites it is on the one that is lowest at a charge of −1, by 0.03 and 0.27 eV in PBEsol. Its other charges were started only there, and on another site its levels may differ.", "VASP then ran HSE06 on two of the defect's structures and on the perfect cell, with the atoms held. Those are the states that were stable in r²SCAN or might become so, and the hybrid hasn't tested any other charge. The valence-band top is the perfect cell's highest level, moved by r²SCAN's step from its k-point to the true top, and the gap of 2.4 eV is HSE06's by our DFT code.", "As the Fermi level rises through the gap, the defect's charge goes from 0 to −1. (0/−1) lies 0.37 eV above the valence-band top and 2.06 eV below the conduction-band bottom. No positive state was found to be stable in the gap (but no starting structure put a second hole into the first one's distortion).", "Counting from the valence-band top, the study from r²SCAN's energies, in the same gap, has (0/−1) at 0.62 eV. That study's energy at a charge of 0 isn't plain r²SCAN's, whose self-interaction tends to spread a carrier. The trapped hole's energy is taken from its orbital, as calculated in the same structure without that carrier.", "At a charge of −1, it has 1 Ge at 1.85 Å and 3 Mg at 2.06 to 2.15 Å, where Se had 1 Ge at 2.38 Å and 3 Mg at 2.70 Å, and lies 0.3 Å off the site, and one Mg atom has moved 0.9 Å towards the defect's site. At a charge of 0, with one unpaired electron and 78% of the atoms' spin on two Se, it has 1 Ge at 1.85 Å and 3 Mg at 2.07 to 2.11 Å, where Se had 1 Ge at 2.38 Å and 3 Mg at 2.70 Å, and lies 0.3 Å off the site, and 2 Mg atoms have moved 0.7 to 0.8 Å towards the defect's site.", "With self-interaction taken out, the study in r²SCAN traps a hole 0.62 eV from the valence-band top, at a charge of 0. Methods can differ by half an eV or more on such a carrier, even on one structure.", "HSE06 often makes so wide a gap too narrow, by a few tenths of an eV or, in the widest, by over 2 eV, so levels may lie further from one edge or both than is given, and one just inside the true gap may be missed.", "The remaining notes are on the crystal's structure and ground state.", "Learned potentials relaxed some other structures of this formula and put them higher, and DFT didn't calculate them, so one may still be lower."]}, "run_times": {"this_property": ["Our DFT code, r²SCAN single point (28 atoms, 18 k-points): 24 s on 4 vCPUs (AMD EPYC).", "Our DFT code, HSE06 single point with band energies (28 atoms, 18 k-points, bands at 1 k-point): 2.7 min on 32 vCPUs (AMD EPYC).", "Our DFT code, r²SCAN single point with band energies (28 atoms, 32 k-points, bands at 4 k-points): 13 s on 16 vCPUs (AMD EPYC).", "Our DFT code, r²SCAN DFPT Γ-point phonons, permittivity and Born charges with their ground state (28 atoms, 24 k-points, further k-points of its own for the field's response): 5.5 min on 16 vCPUs (AMD EPYC).", "pydefect, finite-size charge corrections, 20 runs: 2 to 4 s each on 4 vCPUs, summing to 56 s.", "Its runs, timed or not, include those on the perfect crystal, and the semilocal search for the defect's structures."]}}